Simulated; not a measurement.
{"formula": "TaPt5", "space_group": "C2/m", "property": "relaxed structure and formation energy", "method": {"name": "r²SCAN", "program": "our DFT code", "known_error": "On alloys and other crystals with few anions or none in our tests, it missed measured formation enthalpies by 0.05 eV per atom and volumes by 1.5% on average. Its competing phases and elements may have used any of our builds. Put on one zero, their energies agreed within 0.13 meV per atom in nine of ten, but about one magnetic run in fifty ended in another state."}, "notes": ["A learned potential took the relaxation's first steps, and DFT finished it. No distortion of lower symmetry was looked for, except any that an order of spins or orbitals brings, so the crystal may be unstable against one.", "The values with spin–orbit coupling rest on a further run, with no atom moved. All the others leave it out. In our tests on six compounds, our DFT code and VASP differed by 0.01 eV per atom on average in the coupling's effect on the formation energy.", "The hull is built from a list of measured and predicted phases of these elements, in the same method. Most of those were relaxed by a learned potential and then loosely by DFT, which in a few left the potential's cell as it was.", "In our tests the cohesive energies of 22 transition metals missed by 0.4 eV per atom on average, and a compound carries its elements' errors in proportion.", "The states at the Fermi level are averaged over about 0.1 eV.", "A label such as Pt1 counts that element's sites, in the structure's order.", "The formation energy is relative to bcc Ta and fcc Pt."], "caution": "Some of these results are doubtful; see the notes after them.", "structure": {"cell": {"a": 8.989, "b": 3.902, "c": 5.621, "beta": 109.16}, "sites": [["Ta", "2a", 0, 0, 0], ["Pt", "2c", 0, 0, 0.5], ["Pt", "4i", 0.3347, 0, 0.1676], ["Pt", "4i", 0.3414, 0, 0.6775]], "relaxed_in": "r²SCAN", "before_relaxation": {"source": "a calculated one from the Alexandria database", "space_group": "C2/m", "cell": {"a": 9.048, "b": 3.935, "c": 5.662, "beta": 109.17}, "sites": [["Ta", "2a", 0, 0, 0], ["Pt", "2c", 0, 0, 0.5], ["Pt", "4i", 0.3347, 0, 0.1674], ["Pt", "4i", 0.3408, 0, 0.6768]]}}, "values": {"formation_energy_eV_per_atom": -0.567, "energy_above_hull_meV_per_atom": 8, "cohesive_energy_eV_per_atom": 6.63, "band_gap_eV": 0.0, "states_at_fermi_level_per_eV_per_atom": 0.53, "unenhanced_sommerfeld_coefficient_mJ_per_K2_per_mol_of_atoms": 1.26, "density_g_per_cm3": 20.62, "volume_Å3_per_atom": 15.52, "magnetic_order": "none", "formation_energy_with_spin_orbit_eV_per_atom": -0.546, "band_gap_with_spin_orbit_eV": 0.0, "states_at_fermi_level_with_spin_orbit_per_eV_per_atom": 0.48, "dimensions_of_bonding": 3, "is_polar": false, "nearest_neighbours_Å": {"Ta–Pt": 2.73, "Pt–Pt": 2.75}, "neighbours": {"Ta": "12 Pt at 2.73 to 2.84 Å [cuboctahedron]", "Pt1": "10 Pt (4 at 2.77, 4 at 2.79 and 2 at 2.90 Å) and 2 Ta at 2.81 Å [cuboctahedron]", "Pt2": "9 Pt at 2.75 to 2.85 Å and 3 Ta (2 at 2.80 and 1 at 2.84 Å) [cuboctahedron]", "Pt3": "2 Ta at 2.73 Å and 10 Pt at 2.75 to 2.90 Å [cuboctahedron]"}, "shortest_distances_of_other_pairs_Å": {"Ta–Ta": 3.9}, "lowest_mixture_of_other_formulas": [{"formula": "TaPt8", "space_group": "I4/mmm", "share_of_atoms": 0.6, "formation_energy_eV_per_atom": -0.445, "structure_is_by_analogy": true}, {"formula": "TaPt3", "space_group": "P2_1/m", "share_of_atoms": 0.4, "formation_energy_eV_per_atom": -0.769, "structure_is_from": "the Materials Project"}], "energy_above_that_mixture_meV_per_atom": 8}, "notes_on_the_results": {"notes": ["Another structure of this formula, one from Alexandria in space group Cmmm, lies 1 meV per atom above the crystal, which counts as a tie, and has nearly the same volume.", "The relaxed crystal is itself among the listed phases, one from Alexandria.", "No lower state came from starting with parallel or opposed spins."]}, "run_times": {"relaxation_and_ground_state": ["The learned potential PET-MAD, first guess at the structure, which DFT may not use (6 atoms): 12 s on 4 vCPUs (AMD EPYC).", "Our DFT code, r²SCAN single point, 11 runs (6 atoms): from 10 s (405 k-points, light settings) to 29 s (405 k-points, spin-polarised, light settings) on 4 vCPUs (AMD EPYC), summing to 3.0 min.", "Our DFT code, r²SCAN single point, 3 runs (12 atoms, spin-polarised, light settings): from 9 s (196 k-points) to 12 s (189 k-points) on 16 vCPUs (AMD EPYC), summing to 32 s.", "Our DFT code, r²SCAN relaxation, 2 runs (6 atoms): 12 s (480 k-points, 5 steps) and 12 s (972 k-points, 4 steps) on 16 vCPUs (AMD EPYC).", "Our DFT code, r²SCAN single point with band energies (6 atoms, 480 k-points, bands at 614 k-points): 11 s on 16 vCPUs (AMD EPYC).", "Our DFT code, r²SCAN single point with density of states (6 atoms, 240 k-points, 1,920-point k-mesh for the density of states): 9 s on 16 vCPUs (AMD EPYC).", "Our DFT code, r²SCAN+SOC single point with density of states (6 atoms, 240 k-points, 1,920-point k-mesh for the density of states): 31 s on 16 vCPUs (AMD EPYC).", "Together these used 41 vCPU-minutes."]}}